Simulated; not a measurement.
{"formula": "Bi2Te2Se", "space_group": "R-3m", "property": "point defect", "of": {"defect": "Sn on Bi's site"}, "method": {"name": "r²SCAN+rVV10 supercell at one k-point, searched from several starting structures in PBEsol, corrected for its size, and set against HSE06's band edges", "program": "VASP 6.6.1, with our DFT code for the band edges and the permittivity, and pydefect 0.10.1 for the correction", "known_error": "Twenty donors' levels were 0.15 eV from measured ones on average, but the seven deeper than 0.1 eV were 0.4 off and the worst 1.4; formation energies were 0.5 eV off for Schottky and Frenkel pairs, nearly all in halides, and a like calculation of neutral oxygen vacancies was 0.8 eV off."}, "notes": ["Charges from +1 to −1 were calculated, in a supercell of 50 atoms whose images lie 11.4 Å apart. There, at one mean-value k-point, away from Γ, VASP relaxed seven defect structures with PBEsol, and then, with r²SCAN+rVV10, the best at each charge that the defect held. A relaxation stops, often at its first step in the second functional, once it is predicted to gain under 4 meV more in the first or 8 meV in the second, and that gain is counted. One that runs out of steps may have up to 50 meV left. The size correction (after Kumagai and Oba) uses a static permittivity of 18 to 83 by axis.", "The remaining notes are on the crystal's structure and ground state.", "The ground state's two gaps alone don't show whether spin–orbit coupling has inverted the bands.", "Without spin–orbit coupling, the gap in r²SCAN+rVV10 of a compound of Pb, Bi or Po can be far wider than the real one, as it is in PbTe and Bi₂Te₃.", "With spin–orbit coupling a gap in r²SCAN+rVV10 is usually too narrow, unless the bands are inverted, so it needn't be nearer the real one than the gap without."], "caution": "Some of these results are doubtful; see the notes after them.", "structure": {"cell": {"a": 4.303, "c": 30.935}, "sites": [["Bi", "6c", 0, 0, 0.3931], ["Te", "6c", 0, 0, 0.2168], ["Se", "3a", 0, 0, 0]], "relaxed_in": "r²SCAN+rVV10", "starting_structure": "a calculated one from the Materials Project"}, "values": {"host_band_gap_eV": 0.71, "stable_charges": null, "transition_levels": [{"charges": "0/-1", "above_valence_band_eV": null, "below_conduction_band_eV": null}], "formation_energy_with_fermi_level_at_valence_band_top_eV": {"0": null, "-1": 0.57}, "formation_energy_with_fermi_level_in_mid_gap_eV": 0.22, "growth_for_these_energies": {"favours_the_defect": "most", "chemical_potentials_from_elements_at_0_K_eV": {"Sn": -0.58, "Bi": -0.67}, "in_equilibrium_with": ["solid SnSe₂ from the Materials Project", "solid Bi₂SnTe₄ from the Materials Project"]}, "unpaired_electrons": {"0": 1, "-1": 0}}, "ground_state": {"method": "r²SCAN+rVV10", "program": "our DFT code", "energy_above_hull_meV_per_atom": 0, "magnetic_order": "none"}, "notes_on_the_results": {"notes": ["Aligned by the mean electrostatic potential, HSE06's valence-band top lies 0.15 eV below r²SCAN+rVV10's, and its conduction-band bottom 0.04 eV above r²SCAN+rVV10's, whose gap is 0.51 eV with the supercell's settings. These values leave out spin–orbit coupling, which narrows the ground state's gap by 0.31 eV. Unless it is said below, a deep level stays put while those edges move, so its depth changes by that edge's shift.", "At a charge of −1, it has 3 Te at 3.04 to 3.06 Å and 3 Se at 3.12 Å, where Bi had 3 Te at 3.04 Å and 3 Se at 3.10 Å. At a charge of +1, it has 3 Se at 2.86 to 2.92 Å and 3 Te at 2.94 to 2.97 Å, where Bi had 3 Te at 3.04 Å and 3 Se at 3.10 Å.", "The charge 0 misses being stable by 0.15 eV. But its hole is taken to move with the valence-band top from r²SCAN to HSE06, which adds 0.15 eV, while those at +1 aren't, in much the same structure. So it may be stable, and its energy and levels aren't settled. Whether a charge more positive than 0 is stable isn't known, since that turns on an energy that this method can't give.", "These numbers aren't settled, and are only for information. The charges that came out stable are +1 and −1. With the Fermi level at the valence-band top, the formation energy came out at 0.01 eV at a charge of +1 and 0.44 eV at 0. Counted from the valence-band top, the runs put the level (+1/−1) at 0.28 eV.", "With the Fermi level less than 0.14 eV below the conduction-band bottom its energy is below zero, so it would form until it had pushed the Fermi level back.", "Its structure at a charge of 0 isn't described here, and may differ by bonds that are broken or made. Only the nearest neighbours are listed, so longer bonds may be left out."]}, "run_times": {"this_property": ["Our DFT code, r²SCAN single point, 2 runs (5 atoms): 3 s (64 k-points) and 4 s (338 k-points) on 4 vCPUs (AMD EPYC).", "Our DFT code, r²SCAN single point with band energies, 3 runs (5 atoms): from 6 s (147 k-points, bands at 3 k-points) to 7 s (147 k-points, bands at 88 k-points) on 4 vCPUs (AMD EPYC), summing to 19 s.", "Our DFT code, HSE06 single point with band energies (5 atoms, 100 k-points, bands at 4 k-points): 6.5 min on 16 vCPUs (AMD EPYC).", "Our DFT code, r²SCAN DFPT Γ-point phonons, permittivity and Born charges with their ground state (5 atoms, 338 k-points, further k-points of its own for the field's response): 79 s on 16 vCPUs (AMD EPYC).", "pydefect, finite-size charge corrections, 6 runs: 2 to 3 s each on 4 vCPUs (AMD EPYC), summing to 14 s.", "Its runs, timed or not, include those on the perfect crystal, and any on an element, but not those behind its hull of competing phases."]}}